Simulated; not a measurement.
{"material": "amorphous Hf₀.₆Al₀.₄O₁.₈ on InP", "family": "amorphous insulators on silicon, germanium and other cubic channels", "design": {"channel": "InP", "host": "Hf", "guest": "Al", "share": 0.4, "nitrogen": 0}, "what": "one periodic stack of amorphous Hf₀.₆Al₀.₄O₁.₈ and InP(001), with two interfaces", "formula": "Al22Hf33In48O111P40", "method": "A stack is periodic, with two abrupt interfaces on InP(001), and has no native oxide, interlayer, hydrogen or fixed charge. Both of the channel's faces end in In. The insulator has just enough extra anions to take the electrons of the faces' cut bonds. The insulator was melted and quenched between the faces by the learned potential PET-MAD, with every mass set to 25 u, under restraints that keep the channel whole, its back bonds free of anions, the anions apart and the film unpolarised. Then r²SCAN relaxed it for up to about eight steps at one k-point, with the channel's inner planes held, and lined up the two sides by the potentials at their atoms. The insulator's edges are medians over 6 cells of the glass alone, which PET-MAD quenched and r²SCAN relaxed. They are from PBE0 with 1/ε∞ of exact exchange, in one snapshot of PET-MAD's zero-point and 300 K vibrations. The channel's edges are HSE06's at r²SCAN's lattice, with the valence edge raised as spin–orbit coupling raises r²SCAN's. The code is our DFT code, but for the channel's lattice and spin–orbit shift and the glass's ε∞, which are VASP's.", "check_against_measurements": {"summary": "This method failed its check, against internal photoemission from one group on 12 channels and photoemission from seven groups on silicon. Between channels, a change in the insulator's conduction edge over the channel's valence edge was 0.68 eV off (root mean square), where 0.5 was allowed and predicting no change gives 0.70. A change of insulator was 0.69 eV off for electrons, against 0.64, and 0.87 for holes, against 0.92. Without silica, both were about twice as far off as predicting no change. Against internal photoemission, the conduction edges of insulators other than silica lay 0.5 eV too low on silicon, on average, and 0.5 eV too high on germanium. Barriers for holes were 0.7 eV too high on average, and Al₂O₃'s and HfO₂'s on silicon 0.9 to 2.3 eV too high. Nine of the alloy channels weren't compared, SiGe among them. The channel's gap, which the barrier for electrons subtracts, is unchecked, as are the density, the permittivity and the bonds.", "properties": {}}, "caveats": ["The potential feels no long-range field, and it sets where the ions near the interface end up, and so the interface's dipole. Melting eight pairs again in r²SCAN moved their mean barriers by up to 0.7 eV, and the standard errors leave that out.", "A stack has a gap if r²SCAN gives it over 0.3 eV at its one k-point. The others are averaged in, and the mean is unsound if they are the majority.", "By our own rule, a cell is partly crystallised if its cations' strongest Bragg peak is over half a perfect crystal's. Glassy ones have 0.15 to 0.4 of it, and some lie between.", "The hybrid's gaps of these glasses can miss those of real films by about 2 eV either way. Silica's is 9.9 eV against a measured 8.9 (Afanas'ev and Stesmans, 2000)."], "this_stack": {"electron_barrier_ev": 2.234, "hole_barrier_ev": 3.018, "r2scan_gap_at_one_k_point_ev": 1.775}, "mean_of_all_stacks": {"electron_barrier_ev": 2.745, "hole_barrier_ev": 2.508, "percent_with_a_gap": 100.0}, "partly_crystallised": false, "strongest_bragg_peak_of_the_cations": 0.223, "mean_atom_of_the_channel_faces": {"bonds_to_insulator_anions": 2.625, "bonds_to_insulator_cations": 0.312, "bonds_along_the_face": 0.0, "share_with_under_four_bonds": 0.0}, "largest_force_left_ev_angstrom": 0.101, "quench_ps": 13.8, "structure_from_learned_potential": {"lattice_angstrom": [[11.81, 0.0, 0.0], [0.0, 11.81, 0.0], [0.0, 0.0, 32.124]], "sites_fractional": [["In", 0.0227, 0.0118, 0.4703], ["In", 0.2327, 0.2646, 0.4686], ["In", 0.9654, 0.4765, 0.4551], ["In", 0.265, 0.7811, 0.459], ["In", 0.5065, 0.0145, 0.4653], ["In", 0.7469, 0.2487, 0.4429], ["In", 0.4774, 0.4896, 0.4581], ["In", 0.7257, 0.766, 0.4704], ["P", 0.1222, 0.3794, 0.4147], ["P", 0.3612, 0.1276, 0.4198], ["P", 0.1201, 0.8823, 0.4172], ["P", 0.3657, 0.6284, 0.4141], ["P", 0.6197, 0.3912, 0.4089], ["P", 0.8852, 0.1121, 0.4121], ["P", 0.6235, 0.8832, 0.4164], ["P", 0.8621, 0.6329, 0.4167], ["In", 0.0009, 0.2476, 0.3679], ["In", 0.251, 0.0038, 0.3692], ["In", 0.9967, 0.7468, 0.37], ["In", 0.248, 0.5004, 0.3671], ["In", 0.4924, 0.2463, 0.3705], ["In", 0.7509, 0.9982, 0.3675], ["In", 0.5014, 0.7509, 0.3694], ["In", 0.7542, 0.5081, 0.366], ["P", 0.125, 0.125, 0.3217], ["P", 0.375, 0.375, 0.3217], ["P", 0.125, 0.625, 0.3217], ["P", 0.375, 0.875, 0.3217], ["P", 0.625, 0.125, 0.3217], ["P", 0.875, 0.375, 0.3217], ["P", 0.625, 0.625, 0.3217], ["P", 0.875, 0.875, 0.3217], ["In", 0.0, 0.0, 0.2757], ["In", 0.25, 0.25, 0.2757], ["In", 0.0, 0.5, 0.2757], ["In", 0.25, 0.75, 0.2757], ["In", 0.5, 0.0, 0.2757], ["In", 0.75, 0.25, 0.2757], ["In", 0.5, 0.5, 0.2757], ["In", 0.75, 0.75, 0.2757], ["P", 0.125, 0.375, 0.2298], ["P", 0.375, 0.125, 0.2298], ["P", 0.125, 0.875, 0.2298], ["P", 0.375, 0.625, 0.2298], ["P", 0.625, 0.375, 0.2298], ["P", 0.875, 0.125, 0.2298], ["P", 0.625, 0.875, 0.2298], ["P", 0.875, 0.625, 0.2298], ["In", 0.0, 0.25, 0.1838], ["In", 0.25, 0.0, 0.1838], ["In", 0.0, 0.75, 0.1838], ["In", 0.25, 0.5, 0.1838], ["In", 0.5, 0.25, 0.1838], ["In", 0.75, 0.0, 0.1838], ["In", 0.5, 0.75, 0.1838], ["In", 0.75, 0.5, 0.1838], ["P", 0.125, 0.125, 0.1379], ["P", 0.375, 0.375, 0.1379], ["P", 0.125, 0.625, 0.1379], ["P", 0.375, 0.875, 0.1379], ["P", 0.625, 0.125, 0.1379], ["P", 0.875, 0.375, 0.1379], ["P", 0.625, 0.625, 0.1379], ["P", 0.875, 0.875, 0.1379], ["In", 0.9996, 0.998, 0.0925], ["In", 0.2484, 0.2547, 0.0909], ["In", 0.0146, 0.4932, 0.0916], ["In", 0.2446, 0.7534, 0.0908], ["In", 0.5018, 0.9994, 0.0912], ["In", 0.7527, 0.2472, 0.092], ["In", 0.5075, 0.4932, 0.0936], ["In", 0.7519, 0.7503, 0.0857], ["P", 0.145, 0.3886, 0.0422], ["P", 0.3798, 0.129, 0.046], ["P", 0.1295, 0.8885, 0.0421], ["P", 0.3679, 0.608, 0.0515], ["P", 0.6398, 0.3803, 0.0445], ["P", 0.8685, 0.1138, 0.0464], ["P", 0.6244, 0.8889, 0.0402], ["P", 0.9019, 0.6259, 0.045], ["In", 0.0046, 0.251, 0.0134], ["In", 0.2437, 0.031, 0.9957], ["In", 0.9989, 0.7683, 0.9958], ["In", 0.3363, 0.4953, 0.9831], ["In", 0.5197, 0.2431, 0.0038], ["In", 0.7482, 0.0144, 0.9861], ["In", 0.5103, 0.7179, 0.0114], ["In", 0.7843, 0.4932, 0.9991], ["O", 0.0712, 0.8188, 0.9381], ["Hf", 0.8255, 0.3801, 0.5998], ["O", 0.4709, 0.8826, 0.5746], ["O", 0.4261, 0.2911, 0.5667], ["Al", 0.9307, 0.2833, 0.7803], ["Al", 0.7344, 0.7251, 0.9597], ["O", 0.7978, 0.599, 0.9427], ["O", 0.7993, 0.6374, 0.7017], ["Al", 0.1773, 0.0276, 0.8612], ["O", 0.1354, 0.1163, 0.5876], ["O", 0.8779, 0.3293, 0.481], ["O", 0.8735, 0.3374, 0.9772], ["O", 0.856, 0.4156, 0.8923], ["O", 0.0529, 0.027, 0.7412], ["Hf", 0.9414, 0.2231, 0.5225], ["O", 0.161, 0.4597, 0.7006], ["O", 0.5828, 0.8037, 0.7433], ["Hf", 0.7022, 0.4157, 0.8644], ["O", 0.8823, 0.0886, 0.9448], ["O", 0.6113, 0.1734, 0.4703], ["O", 0.6601, 0.8416, 0.8443], ["O", 0.4136, 0.8545, 0.4835], ["Hf", 0.8295, 0.8274, 0.8266], ["Hf", 0.6487, 0.6499, 0.7311], ["Hf", 0.893, 0.6538, 0.5395], ["O", 0.6198, 0.0928, 0.828], ["Hf", 0.4988, 0.8963, 0.6953], ["O", 0.8938, 0.0591, 0.5172], ["Hf", 0.832, 0.4646, 0.7028], ["O", 0.4705, 0.267, 0.6732], ["O", 0.7155, 0.9732, 0.9167], ["Al", 0.3557, 0.4998, 0.7843], ["O", 0.0355, 0.2643, 0.908], ["Hf", 0.6226, 0.1344, 0.9022], ["O", 0.3249, 0.8831, 0.9578], ["O", 0.3119, 0.1057, 0.9367], ["Hf", 0.4348, 0.1561, 0.7304], ["O", 0.4759, 0.4796, 0.7495], ["O", 0.8102, 0.5296, 0.5711], ["O", 0.495, 0.2398, 0.8758], ["O", 0.0173, 0.7441, 0.5672], ["O", 0.2296, 0.6299, 0.9562], ["O", 0.5854, 0.8315, 0.6477], ["Hf", 0.2333, 0.7733, 0.9218], ["O", 0.571, 0.6001, 0.6797], ["Hf", 0.4411, 0.7484, 0.5324], ["O", 0.1923, 0.6758, 0.6447], ["O", 0.1917, 0.3372, 0.5319], ["O", 0.2589, 0.7247, 0.5206], ["O", 0.5814, 0.6641, 0.5885], ["O", 0.3932, 0.6165, 0.8124], ["O", 0.2331, 0.4057, 0.9297], ["O", 0.5491, 0.4982, 0.8907], ["Hf", 0.2229, 0.4955, 0.6459], ["O", 0.6467, 0.4216, 0.6126], ["O", 0.0594, 0.0127, 0.8919], ["Al", 0.6164, 0.8781, 0.8955], ["O", 0.7043, 0.5141, 0.7651], ["O", 0.8973, 0.3152, 0.7264], ["O", 0.6136, 0.801, 0.5229], ["O", 0.0812, 0.1741, 0.4891], ["Al", 0.783, 0.0891, 0.828], ["O", 0.5064, 0.0848, 0.5271], ["O", 0.8964, 0.4565, 0.6491], ["O", 0.8506, 0.3808, 0.8093], ["O", 0.7578, 0.9604, 0.7868], ["O", 0.4358, 0.8643, 0.8136], ["O", 0.1346, 0.1701, 0.9777], ["Hf", 0.5746, 0.9295, 0.7957], ["Al", 0.5055, 0.6394, 0.9102], ["O", 0.0906, 0.7798, 0.7156], ["O", 0.0803, 0.3171, 0.7776], ["Al", 0.0568, 0.0789, 0.6313], ["O", 0.3976, 0.7281, 0.8874], ["O", 0.0226, 0.5414, 0.9301], ["O", 0.5246, 0.014, 0.7448], ["O", 0.2308, 0.3375, 0.6239], ["Al", 0.3679, 0.9795, 0.9168], ["Hf", 0.9029, 0.59, 0.8948], ["O", 0.3964, 0.5164, 0.6469], ["O", 0.7937, 0.2308, 0.563], ["O", 0.4635, 0.609, 0.9608], ["Hf", 0.908, 0.9083, 0.5546], ["O", 0.5018, 0.5917, 0.5121], ["Hf", 0.1932, 0.2374, 0.9234], ["Al", 0.4788, 0.1477, 0.6384], ["Hf", 0.5449, 0.4222, 0.6613], ["Hf", 0.2068, 0.8353, 0.6716], ["O", 0.6569, 0.3191, 0.9169], ["O", 0.8329, 0.2464, 0.6412], ["O", 0.971, 0.8456, 0.7829], ["O", 0.6167, 0.1354, 0.9649], ["O", 0.0675, 0.937, 0.5306], ["O", 0.2685, 0.921, 0.8812], ["O", 0.8854, 0.7708, 0.8821], ["Al", 0.0912, 0.4395, 0.5499], ["O", 0.0448, 0.1786, 0.6739], ["O", 0.1492, 0.9999, 0.6645], ["O", 0.6147, 0.122, 0.6223], ["Hf", 0.9288, 0.7394, 0.7305], ["Al", 0.1753, 0.9834, 0.5631], ["O", 0.8033, 0.7082, 0.7781], ["O", 0.9623, 0.5313, 0.7456], ["O", 0.1486, 0.5324, 0.5869], ["Hf", 0.649, 0.8354, 0.5831], ["Hf", 0.7706, 0.1125, 0.6059], ["O", 0.5537, 0.2499, 0.7569], ["O", 0.2082, 0.7665, 0.8121], ["O", 0.508, 0.9842, 0.8993], ["Al", 0.5978, 0.3959, 0.7602], ["O", 0.8059, 0.7684, 0.579], ["O", 0.7724, 0.1871, 0.8727], ["Hf", 0.2702, 0.2397, 0.5787], ["O", 0.4045, 0.3364, 0.48], ["Al", 0.9033, 0.2129, 0.6867], ["O", 0.6172, 0.748, 0.923], ["Al", 0.3615, 0.7475, 0.8321], ["Hf", 0.8781, 0.2606, 0.9214], ["Hf", 0.2394, 0.2179, 0.7994], ["O", 0.8585, 0.8677, 0.7078], ["O", 0.7617, 0.5736, 0.8508], ["O", 0.4391, 0.3527, 0.9598], ["O", 0.8397, 0.8375, 0.9671], ["O", 0.1869, 0.6271, 0.8771], ["Hf", 0.465, 0.6797, 0.6349], ["O", 0.8764, 0.8061, 0.5033], ["Hf", 0.9242, 0.9412, 0.9125], ["Al", 0.1636, 0.5355, 0.9201], ["O", 0.1972, 0.8718, 0.6017], ["Al", 0.4149, 0.0169, 0.5611], ["O", 0.1913, 0.5396, 0.7828], ["O", 0.4411, 0.0488, 0.6777], ["O", 0.3784, 0.7918, 0.6729], ["Al", 0.5107, 0.3613, 0.9122], ["O", 0.0136, 0.5345, 0.5158], ["O", 0.1797, 0.0259, 0.8069], ["O", 0.2666, 0.9087, 0.7271], ["Al", 0.1449, 0.6307, 0.8243], ["O", 0.6273, 0.3879, 0.5228], ["O", 0.36, 0.6833, 0.5866], ["O", 0.8631, 0.9787, 0.8539], ["O", 0.3994, 0.1528, 0.7964], ["O", 0.2171, 0.1782, 0.8622], ["Al", 0.1037, 0.4548, 0.7503], ["O", 0.3165, 0.3619, 0.8006], ["O", 0.6691, 0.3987, 0.7037], ["O", 0.677, 0.6615, 0.0043], ["Al", 0.1438, 0.0985, 0.7069], ["Hf", 0.6431, 0.5389, 0.5469], ["O", 0.9314, 0.0233, 0.6096], ["O", 0.979, 0.3473, 0.5669], ["Hf", 0.8561, 0.5455, 0.7992], ["O", 0.8272, 0.0954, 0.7008], ["O", 0.3744, 0.1062, 0.6035], ["O", 0.7426, 0.9731, 0.5712], ["O", 0.2877, 0.031, 0.5347], ["Hf", 0.5209, 0.2597, 0.5165], ["O", 0.6094, 0.3543, 0.8169], ["Hf", 0.1504, 0.8909, 0.7705], ["O", 0.9938, 0.6026, 0.8314], ["O", 0.8775, 0.1475, 0.7902], ["Hf", 0.8831, 0.0021, 0.7448], ["Al", 0.5269, 0.2206, 0.8166], ["O", 0.2559, 0.1697, 0.7331], ["Hf", 0.1829, 0.7083, 0.5785], ["O", 0.7453, 0.6131, 0.5045]]}, "structure_after_r2scan": {"lattice_angstrom": [[11.81, 0.0, 0.0], [0.0, 11.81, 0.0], [0.0, 0.0, 32.124]], "sites_fractional": [["In", 0.0156, 0.007, 0.4703], ["In", 0.2253, 0.2597, 0.468], ["In", 0.9582, 0.4718, 0.455], ["In", 0.2581, 0.7773, 0.4585], ["In", 0.5013, 0.009, 0.4644], ["In", 0.7407, 0.2467, 0.4418], ["In", 0.4721, 0.4869, 0.4572], ["In", 0.7201, 0.7602, 0.4702], ["P", 0.1174, 0.378, 0.4147], ["P", 0.3563, 0.1248, 0.4198], ["P", 0.1146, 0.8807, 0.4167], ["P", 0.3615, 0.627, 0.4137], ["P", 0.616, 0.3913, 0.4083], ["P", 0.8812, 0.1101, 0.4122], ["P", 0.6204, 0.8798, 0.4163], ["P", 0.8589, 0.6315, 0.4169], ["In", 0.9983, 0.2451, 0.368], ["In", 0.2481, 0.0007, 0.3691], ["In", 0.9938, 0.7437, 0.3697], ["In", 0.245, 0.4976, 0.367], ["In", 0.4895, 0.2435, 0.3708], ["In", 0.7486, 0.9956, 0.3674], ["In", 0.499, 0.7485, 0.3692], ["In", 0.7532, 0.5069, 0.3658], ["P", 0.125, 0.125, 0.3217], ["P", 0.375, 0.375, 0.3217], ["P", 0.125, 0.625, 0.3217], ["P", 0.375, 0.875, 0.3217], ["P", 0.625, 0.125, 0.3217], ["P", 0.875, 0.375, 0.3217], ["P", 0.625, 0.625, 0.3217], ["P", 0.875, 0.875, 0.3217], ["In", 0.0, 0.0, 0.2757], ["In", 0.25, 0.25, 0.2757], ["In", 0.0, 0.5, 0.2757], ["In", 0.25, 0.75, 0.2757], ["In", 0.5, 0.0, 0.2757], ["In", 0.75, 0.25, 0.2757], ["In", 0.5, 0.5, 0.2757], ["In", 0.75, 0.75, 0.2757], ["P", 0.125, 0.375, 0.2298], ["P", 0.375, 0.125, 0.2298], ["P", 0.125, 0.875, 0.2298], ["P", 0.375, 0.625, 0.2298], ["P", 0.625, 0.375, 0.2298], ["P", 0.875, 0.125, 0.2298], ["P", 0.625, 0.875, 0.2298], ["P", 0.875, 0.625, 0.2298], ["In", 0.0, 0.25, 0.1838], ["In", 0.25, 0.0, 0.1838], ["In", 0.0, 0.75, 0.1838], ["In", 0.25, 0.5, 0.1838], ["In", 0.5, 0.25, 0.1838], ["In", 0.75, 0.0, 0.1838], ["In", 0.5, 0.75, 0.1838], ["In", 0.75, 0.5, 0.1838], ["P", 0.125, 0.125, 0.1379], ["P", 0.375, 0.375, 0.1379], ["P", 0.125, 0.625, 0.1379], ["P", 0.375, 0.875, 0.1379], ["P", 0.625, 0.125, 0.1379], ["P", 0.875, 0.375, 0.1379], ["P", 0.625, 0.625, 0.1379], ["P", 0.875, 0.875, 0.1379], ["In", 0.0004, 0.997, 0.0925], ["In", 0.2492, 0.2534, 0.0909], ["In", 0.0158, 0.4923, 0.0916], ["In", 0.245, 0.7526, 0.091], ["In", 0.5023, 0.9985, 0.0911], ["In", 0.7542, 0.2449, 0.0922], ["In", 0.5081, 0.4922, 0.0935], ["In", 0.7511, 0.7491, 0.0864], ["P", 0.148, 0.3885, 0.0417], ["P", 0.3781, 0.1257, 0.0458], ["P", 0.1274, 0.8844, 0.0418], ["P", 0.3658, 0.6048, 0.0517], ["P", 0.6388, 0.3761, 0.0445], ["P", 0.8683, 0.1112, 0.0463], ["P", 0.6225, 0.8836, 0.0399], ["P", 0.8989, 0.6224, 0.0455], ["In", 0.0063, 0.2491, 0.0147], ["In", 0.2419, 0.0262, 0.996], ["In", 0.9955, 0.7622, 0.9964], ["In", 0.3348, 0.4883, 0.9841], ["In", 0.5194, 0.2382, 0.0037], ["In", 0.7474, 0.0076, 0.9872], ["In", 0.5084, 0.7117, 0.0107], ["In", 0.7817, 0.4892, 0.9997], ["O", 0.0677, 0.8098, 0.9385], ["Hf", 0.8196, 0.372, 0.5997], ["O", 0.4644, 0.8773, 0.5735], ["O", 0.4173, 0.2834, 0.5638], ["Al", 0.9257, 0.2737, 0.7807], ["Al", 0.7321, 0.7186, 0.9598], ["O", 0.799, 0.5938, 0.9434], ["O", 0.7812, 0.6255, 0.7049], ["Al", 0.173, 0.0188, 0.861], ["O", 0.1293, 0.1074, 0.5885], ["O", 0.8711, 0.3238, 0.4808], ["O", 0.8734, 0.3297, 0.978], ["O", 0.8552, 0.4051, 0.8946], ["O", 0.0451, 0.0167, 0.741], ["Hf", 0.9319, 0.2158, 0.5221], ["O", 0.158, 0.4508, 0.7004], ["O", 0.5709, 0.7849, 0.7439], ["Hf", 0.7059, 0.3977, 0.8642], ["O", 0.8789, 0.0792, 0.9451], ["O", 0.6043, 0.1688, 0.4679], ["O", 0.6542, 0.8313, 0.8445], ["O", 0.4065, 0.8504, 0.483], ["Hf", 0.8237, 0.8186, 0.827], ["Hf", 0.6217, 0.6234, 0.7335], ["Hf", 0.8863, 0.646, 0.5395], ["O", 0.616, 0.0833, 0.8279], ["Hf", 0.4906, 0.8826, 0.6958], ["O", 0.8864, 0.051, 0.5173], ["Hf", 0.8222, 0.4568, 0.7039], ["O", 0.4646, 0.2552, 0.6729], ["O", 0.7109, 0.9666, 0.9157], ["Al", 0.3526, 0.4947, 0.7856], ["O", 0.0337, 0.2546, 0.9081], ["Hf", 0.6185, 0.1256, 0.903], ["O", 0.3224, 0.8741, 0.9582], ["O", 0.3068, 0.0957, 0.9359], ["Hf", 0.4286, 0.1431, 0.7306], ["O", 0.4878, 0.4913, 0.7538], ["O", 0.8034, 0.5208, 0.5704], ["O", 0.491, 0.2312, 0.8758], ["O", 0.0101, 0.7375, 0.567], ["O", 0.2276, 0.621, 0.9569], ["O", 0.5744, 0.8224, 0.6473], ["Hf", 0.2297, 0.7645, 0.9231], ["O", 0.5591, 0.5873, 0.6783], ["Hf", 0.4344, 0.7432, 0.5315], ["O", 0.1869, 0.666, 0.6439], ["O", 0.1866, 0.3304, 0.5315], ["O", 0.2514, 0.7208, 0.5202], ["O", 0.5742, 0.6556, 0.5884], ["O", 0.3819, 0.6107, 0.8146], ["O", 0.2314, 0.3971, 0.9285], ["O", 0.5466, 0.4896, 0.8902], ["Hf", 0.2158, 0.4853, 0.645], ["O", 0.64, 0.4099, 0.6111], ["O", 0.0558, 0.004, 0.8919], ["Al", 0.6116, 0.8701, 0.8956], ["O", 0.7082, 0.4946, 0.7655], ["O", 0.8882, 0.3061, 0.7273], ["O", 0.6082, 0.7939, 0.5229], ["O", 0.0736, 0.1695, 0.4896], ["Al", 0.7776, 0.0808, 0.8285], ["O", 0.5012, 0.0795, 0.5259], ["O", 0.8851, 0.4498, 0.6497], ["O", 0.8487, 0.3685, 0.812], ["O", 0.7512, 0.9498, 0.787], ["O", 0.4295, 0.8565, 0.8141], ["O", 0.1345, 0.1673, 0.9784], ["Hf", 0.5692, 0.9172, 0.7955], ["Al", 0.5035, 0.6302, 0.91], ["O", 0.0773, 0.7705, 0.7144], ["O", 0.0754, 0.3083, 0.7772], ["Al", 0.0504, 0.0699, 0.632], ["O", 0.3956, 0.7218, 0.8884], ["O", 0.0221, 0.5342, 0.9308], ["O", 0.5211, 0.0026, 0.7447], ["O", 0.2243, 0.3278, 0.623], ["Al", 0.3632, 0.9691, 0.9167], ["Hf", 0.9012, 0.5789, 0.8953], ["O", 0.3887, 0.5042, 0.6449], ["O", 0.7864, 0.2218, 0.5636], ["O", 0.4613, 0.6002, 0.9605], ["Hf", 0.902, 0.8997, 0.5547], ["O", 0.4961, 0.5872, 0.5114], ["Hf", 0.1912, 0.2298, 0.9233], ["Al", 0.4737, 0.1334, 0.6396], ["Hf", 0.5379, 0.4099, 0.6589], ["Hf", 0.1975, 0.8241, 0.672], ["O", 0.6526, 0.3095, 0.9177], ["O", 0.8292, 0.2378, 0.6412], ["O", 0.9627, 0.8373, 0.7823], ["O", 0.6138, 0.1265, 0.9655], ["O", 0.0616, 0.9309, 0.5303], ["O", 0.2639, 0.9106, 0.8808], ["O", 0.8815, 0.762, 0.882], ["Al", 0.0849, 0.4311, 0.5494], ["O", 0.0386, 0.1691, 0.6747], ["O", 0.142, 0.9895, 0.6648], ["O", 0.6109, 0.1071, 0.6252], ["Hf", 0.9138, 0.7303, 0.7305], ["Al", 0.1692, 0.9761, 0.563], ["O", 0.8001, 0.6953, 0.7811], ["O", 0.9579, 0.5208, 0.7456], ["O", 0.1414, 0.5241, 0.5865], ["Hf", 0.6426, 0.8267, 0.5833], ["Hf", 0.7653, 0.1028, 0.6066], ["O", 0.5425, 0.2437, 0.7563], ["O", 0.2001, 0.7589, 0.8125], ["O", 0.5032, 0.9756, 0.8996], ["Al", 0.5972, 0.3838, 0.7614], ["O", 0.7989, 0.7588, 0.5792], ["O", 0.7682, 0.1822, 0.8726], ["Hf", 0.2636, 0.2304, 0.5775], ["O", 0.398, 0.3336, 0.4778], ["Al", 0.8973, 0.2052, 0.6871], ["O", 0.6149, 0.7402, 0.9232], ["Al", 0.3534, 0.7429, 0.8339], ["Hf", 0.8778, 0.2501, 0.9231], ["Hf", 0.2362, 0.2085, 0.7991], ["O", 0.845, 0.8592, 0.7083], ["O", 0.7601, 0.5578, 0.8516], ["O", 0.4372, 0.3459, 0.9598], ["O", 0.8365, 0.8319, 0.9669], ["O", 0.1866, 0.6195, 0.8775], ["Hf", 0.4556, 0.6701, 0.6342], ["O", 0.8706, 0.7992, 0.5034], ["Hf", 0.9198, 0.9321, 0.9122], ["Al", 0.1627, 0.5274, 0.9203], ["O", 0.19, 0.8632, 0.6012], ["Al", 0.4102, 0.0123, 0.5602], ["O", 0.1881, 0.5297, 0.7831], ["O", 0.4314, 0.0352, 0.6782], ["O", 0.37, 0.7787, 0.6737], ["Al", 0.508, 0.3546, 0.9119], ["O", 0.0078, 0.527, 0.5158], ["O", 0.1738, 0.0162, 0.8066], ["O", 0.2572, 0.8966, 0.7273], ["Al", 0.143, 0.6208, 0.8249], ["O", 0.6198, 0.3824, 0.5214], ["O", 0.3531, 0.6762, 0.5855], ["O", 0.8584, 0.9713, 0.854], ["O", 0.3944, 0.1407, 0.7969], ["O", 0.213, 0.1697, 0.8614], ["Al", 0.0997, 0.4463, 0.75], ["O", 0.3187, 0.3523, 0.7968], ["O", 0.658, 0.3911, 0.7031], ["O", 0.6733, 0.6536, 0.0036], ["Al", 0.137, 0.0876, 0.7072], ["Hf", 0.6366, 0.5325, 0.546], ["O", 0.9256, 0.0138, 0.6103], ["O", 0.9728, 0.3391, 0.5665], ["Hf", 0.8548, 0.5346, 0.8], ["O", 0.8211, 0.0875, 0.7009], ["O", 0.3715, 0.0996, 0.6032], ["O", 0.737, 0.9639, 0.5716], ["O", 0.2808, 0.0297, 0.535], ["Hf", 0.5133, 0.255, 0.5139], ["O", 0.6078, 0.3398, 0.8167], ["Hf", 0.1404, 0.8809, 0.7706], ["O", 0.993, 0.5906, 0.8325], ["O", 0.8716, 0.1377, 0.7903], ["Hf", 0.8753, 0.9936, 0.7449], ["Al", 0.5213, 0.2096, 0.8173], ["O", 0.25, 0.1568, 0.7337], ["Hf", 0.1759, 0.7003, 0.5778], ["O", 0.7396, 0.6064, 0.504]]}, "definitions": "The barrier for holes is the channel's valence edge less the insulator's, and that for electrons is the insulator's conduction edge less the channel's. By our own rule, the glass's valence edge passes over one filled level for every 20 anions, which in oxides usually puts it 0.2 to 0.7 eV under the highest, and with nitrogen can put it further. Its conduction edge passes over up to as many empty levels that are spread over fewer than ten atoms.", "run_times": ["r²SCAN and HSE06 on the channel's crystal in our DFT code (8 atoms): 28 s on 16 vCPUs (AMD EPYC).", "melt, quench and vibrations of the glass with PET-MAD, 6 runs (112 atoms): 1,629 to 2,533 s each on 4 vCPUs (AMD EPYC).", "r²SCAN relaxation of the glass in our DFT code, 6 runs (112 atoms): 223 to 724 s each on 16 vCPUs (AMD EPYC, Intel Xeon).", "levels of the glass in our DFT code, once with HSE06 and twice with dielectric-dependent PBE0, 6 runs (112 atoms): 414 to 774 s each on 16 vCPUs (AMD EPYC, Intel Xeon).", "melt and quench of the insulator on the channel with PET-MAD, 10 runs (254 atoms): 1,169 to 1,698 s each on 16 vCPUs (AMD EPYC).", "r²SCAN relaxation of the stack in our DFT code, 10 runs (254 atoms): 246 to 497 s each on 16 vCPUs (AMD EPYC, Intel Xeon)."]}